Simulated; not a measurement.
{"formula": "Nb2Zn3Al", "space_group": "R-3m", "property": "Bader charges", "method": {"name": "r²SCAN, with Bader's analysis of the density", "program": "our DFT code", "known_error": "In our tests on over 100 crystals, our DFT code's and VASP's mean charges of an element differed by 0.01 e in the median, and by about 0.3 e at most, in perchlorates, where our DFT code's match a calculation with all the electrons."}, "notes": ["A Bader charge is not an oxidation state: in a salt it's usually smaller, and in an alloy it also counts how the atoms share the space.", "Our own script averages the atoms' charges, and gives any maximum of the density on a bond between two like atoms of a non-metal or metalloid to those atoms.", "Electrons between the atoms, as in an electride, count as an atom's unless the density has a maximum there."], "values": {"mean_charges_e": {"Nb": 0.58, "Zn": -0.69, "Al": 0.9}, "mean_basin_volumes_Å3": {"Nb": 17.1, "Zn": 15.2, "Al": 10.1}}, "structure": {"cell": {"a": 5.003, "c": 12.418}, "sites": [["Nb", "6c", 0, 0, 0.3728], ["Zn", "9d", 0.5, 0, 0.5], ["Al", "3a", 0, 0, 0]], "relaxed_in": "r²SCAN", "starting_structure": "a calculated one from the Alexandria database"}, "ground_state": {"method": "r²SCAN", "program": "our DFT code", "energy_above_hull_meV_per_atom": 0, "magnetic_order": "none"}, "run_times": {"this_property": ["Our DFT code, r²SCAN single point with Bader charges (6 atoms, 1,024 k-points): 26 s on 4 vCPUs (AMD EPYC)."]}}